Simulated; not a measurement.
{"formula": "Mg3WO6", "space_group": "Pa-3", "property": "spin–orbit splittings at the band edges", "method": {"name": "r²SCAN with spin–orbit coupling", "program": "dft", "known_error": "In our tests on 11 semiconductors with no atom heavier than tellurium, r²SCAN's split-off energies were typically 5% under the measured ones (in Carrier and Wei, arXiv:cond-mat/0403409), while its gaps are usually too narrow, and its spin splittings have had only one test against measurement (Sakano et al., arXiv:1205.3005)."}, "notes": ["The bands, and so the gap, were made self-consistent with spin–orbit coupling, with no atom moved.", "The crystal has an inversion, which with time reversal keeps every level twofold, so no band's spins are split.", "Coordinates of k are in the reciprocal axes of the conventional cell.", "The remaining notes are on the crystal's structure and ground state.", "In a wide-gap oxide of Ti, V, Nb, Ta, Mo or W, the gap in r²SCAN is typically 0 to 15% below the measured edge of absorption, by our tests.", "With spin–orbit coupling a gap in r²SCAN is usually too narrow, so it needn't be nearer the real one than the gap without."], "caution": "The crystal's structure or ground state is in some doubt; see the notes after the results.", "structure": {"cell": {"a": 9.819}, "sites": [["Mg", "24d", 0.0939, 0.2477, 0.3692], ["W", "8c", 0.379, 0.379, 0.379], ["O", "24d", 0.0435, 0.192, 0.5633], ["O", "24d", 0.0912, 0.7086, 0.6948]], "relaxed_in": "r²SCAN", "starting_structure": "a calculated one from the Materials Project"}, "values": {"r²SCAN_gap_without_the_coupling_eV": 4.07, "r²SCAN_gap_with_the_coupling_eV": 3.93, "valence_top_at": "near k = (0.33, 0, 0)", "conduction_bottom_at": "Γ", "valence_spin_splitting_meV": 0, "valence_spin_splitting_coefficient_α_eV_Å": 0, "conduction_spin_splitting_meV": 0, "conduction_spin_splitting_coefficient_α_eV_Å": 0}, "ground_state": {"method": "r²SCAN", "program": "dft", "energy_above_hull_meV_per_atom": 73, "magnetic_order": "none"}, "notes_on_the_results": {"notes": ["Without the coupling, neither edge is a threefold level that lies clear of the other bands, so no split-off energy is given.", "The remaining notes are on the crystal's structure and ground state.", "Another structure of this formula, one from Alexandria in space group R-3, lies 40 meV per atom below the crystal.", "The ground state's band edges weren't searched for again with spin–orbit coupling, so its gap with that may be too wide."]}, "run_times": {"this_property": ["r²SCAN+SOC single point with band energies (80 atoms, 3×3×3 k-mesh, with a search for the band edges over many further k-points): 2.1 min on 16 vCPUs (Intel Xeon)."]}}